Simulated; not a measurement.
{"formula": "Hf0.25Mn0.75B2", "space_group": "P6/mmm", "property": "random alloy", "of": {"alloy": "Hf1-xMnxB2", "x": 0.75}, "method": {"name": "r²SCAN on a special quasirandom cell of 60 atoms, at 0 K and without the entropy of mixing", "program": "The DFT code, and icet 4.0 for the arrangement", "known_error": "We have no test on such alloys, and in our tests on eight alloys of two metals, the mixing energy missed the measured or fitted one by 17 meV per atom on average, and by 48 in Cu–Au."}, "notes": ["In our tests on metals, r²SCAN made strong magnets' moments 14% too large on average, and gave moments to many that have no magnetic order, which can also shift a mixing energy.", "The distances are means over each shared site's 12 nearest atoms."], "structure": {"cell": {"a": 3.041, "c": 3.227}, "sites": [[{"Hf": 0.25, "Mn": 0.75}, "1a", 0, 0, 0], ["B", "2d", "1/3", "2/3", 0.5]], "relaxed_in": "r²SCAN", "starting_structure": "one between the relaxed HfB2 and MnB2, both begun in the structure of HfB2, which is a measured one from the Crystallography Open Database"}, "values": {"mixing_energy_meV_per_atom": 81.3, "interaction_parameter_eV_per_shared_site": 1.3, "formation_energy_eV_per_atom": -0.438, "net_spin_moment_μB_per_atom": null, "mean_sizes_of_spin_moments_in_atomic_spheres_μB": {"Mn": 3.1}, "density_g_per_cm3": 6.9, "volume_Å3_per_atom": 8.62, "volume_above_vegards_law_percent": 3.2, "mean_nearest_neighbour_distances_Å": {"Hf–B": 2.42, "Mn–B": 2.37}}, "ground_state": {"method": "r²SCAN", "program": "dft", "energy_above_hull_meV_per_atom": 84}, "notes_on_the_results": {"notes": ["The mixing energy takes the end members on the cell's own k-points, and would be 81.4 meV per atom with them on their usual meshes. In our tests on small cells of metals, the k-points left errors of up to 4 meV per atom in the mixing energy.", "The cell's spins were started in the antiferromagnetic order that was found for MnB2. No other start was tried, so a lower state may exist, and a real alloy's spins may be disordered. The mixing energy is taken from each end member's own lowest state, which for HfB2 has no moments.", "The cell's net moment of 0.04 μB per atom doesn't count as a value, since it depends on how this one arrangement shares the atoms between the two directions of spin.", "The structure is the supercell's average, in HfB2's symmetry, and the atoms lie up to 0.12 Å from its sites. A learned potential took the relaxation's first steps, and DFT finished it.", "The formation energy is relative to hcp Hf, antiferromagnetic δ-Mn (lower in r²SCAN than its usual form) and α-rhombohedral B."]}, "run_times": {"this_property": ["r²SCAN single point, 4 runs (3 atoms): from 4 s (448 k-points, spin-polarised) to 6 s (1,210 k-points, spin-polarised, light settings) on 4 vCPUs (AMD EPYC), summing to 19 s.", "r²SCAN relaxation, 2 runs (3 atoms, 5 steps): 5 s (1,584 k-points) and 15 s (8,379 k-points) on 4 vCPUs (AMD EPYC).", "r²SCAN single point with band energies (3 atoms, 1,617 k-points, bands at 500 k-points): 7 s on 4 vCPUs (AMD EPYC).", "r²SCAN single point with density of states (3 atoms, 5,508 k-points): 9 s on 4 vCPUs (AMD EPYC).", "r²SCAN+SOC single point with density of states (3 atoms, 5,508 k-points): 8 s on 16 vCPUs (AMD EPYC).", "The learned potential PET-OMat, first guess at the structure, which DFT may not use (3 atoms): 5 s on 4 vCPUs (AMD EPYC).", "r²SCAN single point, 13 runs: from 4 s (3 atoms, 8×8×8 k-mesh, spin-polarised) to 46 s (3 atoms, 3,600 k-points) on 4 vCPUs (Intel Xeon), summing to 2.2 min.", "r²SCAN single point, 2 runs (spin-polarised): 11 s (6 atoms, 1,800 k-points) and 3.3 min (60 atoms, 180 k-points) on 16 vCPUs (AMD EPYC).", "r²SCAN relaxation, 4 runs (spin-polarised): from 4 s (3 atoms, 9×9×9 k-mesh, 4 steps) to 13 s (3 atoms, 1,911 k-points, 9 steps) on 4 vCPUs (Intel Xeon), summing to 33 s.", "r²SCAN relaxation, 4 runs (spin-polarised): from 9 s (6 atoms, 792 k-points, 9 steps) to 5.4 min (60 atoms, 100 k-points, 5 steps) on 16 vCPUs (Intel Xeon), summing to 6.1 min.", "r²SCAN single point with band energies, 2 runs (6 atoms, 2,048 k-points, spin-polarised): 4 s (bands at 330 k-points) and 7 s (bands at 1,046 k-points) on 16 vCPUs (Intel Xeon).", "r²SCAN single point with band energies, 2 runs (6 atoms, 2,048 k-points, spin-polarised): 7 s (bands at 38 k-points) and 9 s (bands at 40 k-points) on 4 vCPUs (Intel Xeon).", "The learned potential PET-OMat, relaxations of the shaken end members, with the choice of their supercell (60 atoms): 16 s on 4 vCPUs (AMD EPYC).", "icet and the learned potential PET-OMat, search for a special quasirandom structure, and its relaxation to start DFT from (60 atoms): 22 s on 4 vCPUs (AMD EPYC).", "Together these used 2.9 vCPU-hours.", "Of these, the runs added for a random alloy's supercell (methods run: r²SCAN, a learned potential) used 2.9 vCPU-hours.", "A calculation may also rest on runs that weren't added for it.", "Its runs, timed or not, include those on its pure end members."]}}